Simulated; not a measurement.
{"material": "amorphous Sc₀.₇Al₀.₃O₁.₂₉N₀.₁₄ on GaN", "family": "amorphous insulators on GaN and silicon carbide", "design": {"channel": "GaN", "host": "Sc", "guest": "Al", "share": 0.3, "nitrogen": 0.1}, "what": "one periodic stack of amorphous Sc₀.₇Al₀.₃O₁.₂₉N₀.₁₄ and GaN(0001), with two interfaces", "formula": "Al15Ga120Sc35H18N128O72", "method": "Quenched from the melt with the learned potential PET-MAD, and partly relaxed in r²SCAN with the channel's inner planes held. The barriers use this stack's line-up, HSE06 edges for the channel, and dielectric-dependent PBE0 edges for the vibrating glass. The channel is two mirrored halves, whose backs are capped with hydrogen and face each other across a gap.", "check_against_measurements": {"summary": "Barriers for holes were compared with 18 photoemission values from three groups, mostly of simple oxides on GaN. A change of insulator within one group's values was 0.63 eV off, against 1.03 eV for predicting no change, but among the metal oxides alone it was hardly better than predicting no change. Barriers for electrons failed the same check (1.6 eV off, no better than no change), and oxynitrides, the interface's own dipole and the other properties are unchecked.", "properties": {"barrier for holes": {"bar": "missed, with an error in a change of 0.63 eV, where 0.5 was allowed and predicting no change gives 1.03", "least_change_taken_as_resolved": "0.65 eV"}}, "failed": {"barrier for electrons": "an error in a change of 1.63 eV, against a bar of 0.50 and 1.60 for predicting no change"}}, "known_limit": "Against 12 measured cases on GaN and SiC, ten of this method's conduction edges were within about 0.8 eV, as often high as low. MgO's was about 3 eV too low, and that of an oxide of Al and Ti 1.5 eV too high. So a change in the barrier for electrons between insulators was no better than predicting none.", "caveats": ["By our own rule, a cell is partly crystallised if its cations' strongest Bragg peak is over half a perfect crystal's. Glassy ones have 0.15 to 0.4 of it, and some lie between.", "The hybrid's gaps of these glasses can miss those of real films by about 2 eV either way. Silica's is 9.9 eV against a measured 8.9 (Afanas'ev and Stesmans, 2000), and MgO's barriers on GaN are 2.3 eV for holes and 0.1 for electrons, against a measured 1.2 and 2.8 (Supardan and colleagues, 2019)."], "quench_ps": 13.8, "partly_crystallised": false, "strongest_bragg_peak_of_the_cations": 0.237, "barriers_ev": {"electrons": 1.933, "holes": 0.186}, "r2scan_gap_at_one_k_point_ev": 1.98, "largest_force_left_ev_angstrom": 0.052, "structure_from_learned_potential": {"lattice_angstrom": [[9.567, 5.524, 0.0], [-9.567, 5.524, 0.0], [0.0, 0.0, 46.478]], "sites_fractional": [["Ga", 0.0072, 0.5041, 0.603], ["Ga", 0.1763, 0.843, 0.6036], ["Ga", 0.0094, 0.0045, 0.604], ["Ga", 0.1755, 0.3379, 0.6057], ["Ga", 0.341, 0.6715, 0.6041], ["Ga", 0.3382, 0.1707, 0.6046], ["Ga", 0.5039, 0.502, 0.6059], ["Ga", 0.6727, 0.8373, 0.5964], ["Ga", 0.5073, 0.0078, 0.6023], ["Ga", 0.6762, 0.3393, 0.6052], ["Ga", 0.8435, 0.67, 0.6042], ["Ga", 0.8406, 0.1753, 0.6042], ["N", 0.1751, 0.6745, 0.5904], ["N", 0.3394, 0.0065, 0.5892], ["N", 0.1734, 0.1716, 0.5898], ["N", 0.3414, 0.5057, 0.5904], ["N", 0.5059, 0.8381, 0.5895], ["N", 0.5058, 0.3372, 0.5909], ["N", 0.6729, 0.6689, 0.591], ["N", 0.8406, 0.0055, 0.5907], ["N", 0.6747, 0.1723, 0.5895], ["N", 0.8404, 0.504, 0.5893], ["N", 0.0063, 0.8375, 0.5899], ["N", 0.009, 0.3381, 0.5898], ["Ga", 0.1674, 0.6677, 0.5481], ["Ga", 0.3334, 0.0012, 0.5476], ["Ga", 0.1683, 0.1681, 0.5481], ["Ga", 0.3341, 0.5001, 0.5484], ["Ga", 0.4986, 0.8335, 0.5469], ["Ga", 0.5006, 0.3334, 0.5487], ["Ga", 0.6669, 0.6642, 0.5475], ["Ga", 0.8365, 0.0031, 0.5473], ["Ga", 0.6681, 0.1682, 0.5479], ["Ga", 0.834, 0.4998, 0.5478], ["Ga", 0.0008, 0.8337, 0.5479], ["Ga", 0.0019, 0.3343, 0.5481], ["N", 0.0, 0.5, 0.534], ["N", 0.1667, 0.8333, 0.534], ["N", 0.0, 0.0, 0.534], ["N", 0.1667, 0.3333, 0.534], ["N", 0.3333, 0.6667, 0.534], ["N", 0.3333, 0.1667, 0.534], ["N", 0.5, 0.5, 0.534], ["N", 0.6667, 0.8333, 0.534], ["N", 0.5, 0.0, 0.534], ["N", 0.6667, 0.3333, 0.534], ["N", 0.8333, 0.6667, 0.534], ["N", 0.8333, 0.1667, 0.534], ["Ga", 0.0, 0.5, 0.4919], ["Ga", 0.1667, 0.8333, 0.4919], ["Ga", 0.0, 0.0, 0.4919], ["Ga", 0.1667, 0.3333, 0.4919], ["Ga", 0.3333, 0.6667, 0.4919], ["Ga", 0.3333, 0.1667, 0.4919], ["Ga", 0.5, 0.5, 0.4919], ["Ga", 0.6667, 0.8333, 0.4919], ["Ga", 0.5, 0.0, 0.4919], ["Ga", 0.6667, 0.3333, 0.4919], ["Ga", 0.8333, 0.6667, 0.4919], ["Ga", 0.8333, 0.1667, 0.4919], ["N", 0.1667, 0.6667, 0.4781], ["N", 0.3333, 1.0, 0.4781], ["N", 0.1667, 0.1667, 0.4781], ["N", 0.3333, 0.5, 0.4781], ["N", 0.5, 0.8333, 0.4781], ["N", 0.5, 0.3333, 0.4781], ["N", 0.6667, 0.6667, 0.4781], ["N", 0.8333, 1.0, 0.4781], ["N", 0.6667, 0.1667, 0.4781], ["N", 0.8333, 0.5, 0.4781], ["N", 0.0, 0.8333, 0.4781], ["N", 1.0, 0.3333, 0.4781], ["Ga", 0.1667, 0.6667, 0.436], ["Ga", 0.3333, 1.0, 0.436], ["Ga", 0.1667, 0.1667, 0.436], ["Ga", 0.3333, 0.5, 0.436], ["Ga", 0.5, 0.8333, 0.436], ["Ga", 0.5, 0.3333, 0.436], ["Ga", 0.6667, 0.6667, 0.436], ["Ga", 0.8333, 1.0, 0.436], ["Ga", 0.6667, 0.1667, 0.436], ["Ga", 0.8333, 0.5, 0.436], ["Ga", 0.0, 0.8333, 0.436], ["Ga", 1.0, 0.3333, 0.436], ["N", 0.0, 0.5, 0.4223], ["N", 0.1667, 0.8333, 0.4223], ["N", 0.0, 0.0, 0.4223], ["N", 0.1667, 0.3333, 0.4223], ["N", 0.3333, 0.6667, 0.4223], ["N", 0.3333, 0.1667, 0.4223], ["N", 0.5, 0.5, 0.4223], ["N", 0.6667, 0.8333, 0.4223], ["N", 0.5, 0.0, 0.4223], ["N", 0.6667, 0.3333, 0.4223], ["N", 0.8333, 0.6667, 0.4223], ["N", 0.8333, 0.1667, 0.4223], ["Ga", 0.0, 0.5, 0.3802], ["Ga", 0.1667, 0.8333, 0.3802], ["Ga", 0.0, 0.0, 0.3802], ["Ga", 0.1667, 0.3333, 0.3802], ["Ga", 0.3333, 0.6667, 0.3802], ["Ga", 0.3333, 0.1667, 0.3802], ["Ga", 0.5, 0.5, 0.3802], ["Ga", 0.6667, 0.8333, 0.3802], ["Ga", 0.5, 0.0, 0.3802], ["Ga", 0.6667, 0.3333, 0.3802], ["Ga", 0.8333, 0.6667, 0.3802], ["Ga", 0.8333, 0.1667, 0.3802], ["N", 0.1667, 0.6667, 0.3664], ["N", 0.3333, 1.0, 0.3664], ["N", 0.1667, 0.1667, 0.3664], ["N", 0.3333, 0.5, 0.3664], ["N", 0.5, 0.8333, 0.3664], ["N", 0.5, 0.3333, 0.3664], ["N", 0.6667, 0.6667, 0.3664], ["N", 0.8333, 1.0, 0.3664], ["N", 0.6667, 0.1667, 0.3664], ["N", 0.8333, 0.5, 0.3664], ["N", 0.0, 0.8333, 0.3664], ["N", 1.0, 0.3333, 0.3664], ["H", 0.3333, 1.0, 0.3444], ["H", 0.1667, 0.1667, 0.3444], ["H", 0.3333, 0.5, 0.3444], ["H", 0.5, 0.8333, 0.3444], ["H", 0.6667, 0.6667, 0.3444], ["H", 0.6667, 0.1667, 0.3444], ["H", 0.8333, 0.5, 0.3444], ["H", 0.0, 0.8333, 0.3444], ["H", 1.0, 0.3333, 0.3444], ["Ga", 0.9965, 0.4988, 0.9995], ["Ga", 0.1656, 0.8303, 0.9993], ["Ga", 0.9951, 0.9943, 0.9989], ["Ga", 0.1615, 0.3317, 0.0004], ["Ga", 0.3306, 0.6635, 0.0025], ["Ga", 0.3235, 0.1607, 0.9976], ["Ga", 0.4979, 0.4973, 0.9981], ["Ga", 0.6643, 0.8328, 0.001], ["Ga", 0.4947, 0.9961, 0.0011], ["Ga", 0.6622, 0.3287, 0.007], ["Ga", 0.8288, 0.665, 0.001], ["Ga", 0.8284, 0.1618, 0.9963], ["N", 0.1614, 0.6634, 0.0145], ["N", 0.33, 0.0008, 0.0134], ["N", 0.1608, 0.1643, 0.0131], ["N", 0.3319, 0.4952, 0.0139], ["N", 0.497, 0.8306, 0.015], ["N", 0.4936, 0.3278, 0.0128], ["N", 0.66, 0.6626, 0.0138], ["N", 0.8326, 0.0003, 0.0137], ["N", 0.6639, 0.1629, 0.014], ["N", 0.8299, 0.4967, 0.0139], ["N", 0.9985, 0.8291, 0.0139], ["N", 0.9933, 0.3296, 0.0124], ["Ga", 0.1659, 0.6668, 0.0561], ["Ga", 0.3326, 0.0004, 0.0555], ["Ga", 0.1656, 0.166, 0.0554], ["Ga", 0.3334, 0.4992, 0.0559], ["Ga", 0.5, 0.8329, 0.0565], ["Ga", 0.497, 0.3325, 0.056], ["Ga", 0.6653, 0.6661, 0.0558], ["Ga", 0.8341, 0.0007, 0.0554], ["Ga", 0.6671, 0.1645, 0.0564], ["Ga", 0.8349, 0.5013, 0.0567], ["Ga", 0.0006, 0.8336, 0.0557], ["Ga", 0.9987, 0.3323, 0.0551], ["N", 0.0, 0.5, 0.0697], ["N", 0.1667, 0.8333, 0.0697], ["N", 0.0, 0.0, 0.0697], ["N", 0.1667, 0.3333, 0.0697], ["N", 0.3333, 0.6667, 0.0697], ["N", 0.3333, 0.1667, 0.0697], ["N", 0.5, 0.5, 0.0697], ["N", 0.6667, 0.8333, 0.0697], ["N", 0.5, 0.0, 0.0697], ["N", 0.6667, 0.3333, 0.0697], ["N", 0.8333, 0.6667, 0.0697], ["N", 0.8333, 0.1667, 0.0697], ["Ga", 0.0, 0.5, 0.1118], ["Ga", 0.1667, 0.8333, 0.1118], ["Ga", 0.0, 0.0, 0.1118], ["Ga", 0.1667, 0.3333, 0.1118], ["Ga", 0.3333, 0.6667, 0.1118], ["Ga", 0.3333, 0.1667, 0.1118], ["Ga", 0.5, 0.5, 0.1118], ["Ga", 0.6667, 0.8333, 0.1118], ["Ga", 0.5, 0.0, 0.1118], ["Ga", 0.6667, 0.3333, 0.1118], ["Ga", 0.8333, 0.6667, 0.1118], ["Ga", 0.8333, 0.1667, 0.1118], ["N", 0.1667, 0.6667, 0.1255], ["N", 0.3333, 1.0, 0.1255], ["N", 0.1667, 0.1667, 0.1255], ["N", 0.3333, 0.5, 0.1255], ["N", 0.5, 0.8333, 0.1255], ["N", 0.5, 0.3333, 0.1255], ["N", 0.6667, 0.6667, 0.1255], ["N", 0.8333, 1.0, 0.1255], ["N", 0.6667, 0.1667, 0.1255], ["N", 0.8333, 0.5, 0.1255], ["N", 0.0, 0.8333, 0.1255], ["N", 1.0, 0.3333, 0.1255], ["Ga", 0.1667, 0.6667, 0.1676], ["Ga", 0.3333, 1.0, 0.1676], ["Ga", 0.1667, 0.1667, 0.1676], ["Ga", 0.3333, 0.5, 0.1676], ["Ga", 0.5, 0.8333, 0.1676], ["Ga", 0.5, 0.3333, 0.1676], ["Ga", 0.6667, 0.6667, 0.1676], ["Ga", 0.8333, 1.0, 0.1676], ["Ga", 0.6667, 0.1667, 0.1676], ["Ga", 0.8333, 0.5, 0.1676], ["Ga", 0.0, 0.8333, 0.1676], ["Ga", 1.0, 0.3333, 0.1676], ["N", 0.0, 0.5, 0.1814], ["N", 0.1667, 0.8333, 0.1814], ["N", 0.0, 0.0, 0.1814], ["N", 0.1667, 0.3333, 0.1814], ["N", 0.3333, 0.6667, 0.1814], ["N", 0.3333, 0.1667, 0.1814], ["N", 0.5, 0.5, 0.1814], ["N", 0.6667, 0.8333, 0.1814], ["N", 0.5, 0.0, 0.1814], ["N", 0.6667, 0.3333, 0.1814], ["N", 0.8333, 0.6667, 0.1814], ["N", 0.8333, 0.1667, 0.1814], ["Ga", 0.0, 0.5, 0.2235], ["Ga", 0.1667, 0.8333, 0.2235], ["Ga", 0.0, 0.0, 0.2235], ["Ga", 0.1667, 0.3333, 0.2235], ["Ga", 0.3333, 0.6667, 0.2235], ["Ga", 0.3333, 0.1667, 0.2235], ["Ga", 0.5, 0.5, 0.2235], ["Ga", 0.6667, 0.8333, 0.2235], ["Ga", 0.5, 0.0, 0.2235], ["Ga", 0.6667, 0.3333, 0.2235], ["Ga", 0.8333, 0.6667, 0.2235], ["Ga", 0.8333, 0.1667, 0.2235], ["N", 0.1667, 0.6667, 0.2373], ["N", 0.3333, 1.0, 0.2373], ["N", 0.1667, 0.1667, 0.2373], ["N", 0.3333, 0.5, 0.2373], ["N", 0.5, 0.8333, 0.2373], ["N", 0.5, 0.3333, 0.2373], ["N", 0.6667, 0.6667, 0.2373], ["N", 0.8333, 1.0, 0.2373], ["N", 0.6667, 0.1667, 0.2373], ["N", 0.8333, 0.5, 0.2373], ["N", 0.0, 0.8333, 0.2373], ["N", 1.0, 0.3333, 0.2373], ["H", 0.3333, 1.0, 0.2592], ["H", 0.1667, 0.1667, 0.2592], ["H", 0.3333, 0.5, 0.2592], ["H", 0.5, 0.8333, 0.2592], ["H", 0.6667, 0.6667, 0.2592], ["H", 0.6667, 0.1667, 0.2592], ["H", 0.8333, 0.5, 0.2592], ["H", 0.0, 0.8333, 0.2592], ["H", 1.0, 0.3333, 0.2592], ["O", 0.938, 0.4172, 0.7615], ["Sc", 0.3478, 0.7105, 0.827], ["Sc", 0.5237, 0.1748, 0.6655], ["O", 0.0254, 0.5152, 0.6431], ["Sc", 0.0319, 0.6847, 0.6644], ["Al", 0.2387, 0.2281, 0.8818], ["O", 0.7022, 0.651, 0.6992], ["N", 0.5227, 0.7178, 0.7353], ["O", 0.5171, 0.4553, 0.8183], ["Al", 0.304, 0.3216, 0.9446], ["Sc", 0.1124, 0.6828, 0.8819], ["O", 0.2029, 0.6887, 0.7951], ["O", 0.2844, 0.8631, 0.9018], ["O", 0.4963, 0.0084, 0.6411], ["O", 0.0054, 0.3227, 0.8113], ["O", 0.1505, 0.9224, 0.7922], ["O", 0.0437, 0.6919, 0.7506], ["Sc", 0.6859, 0.5093, 0.6663], ["O", 0.6756, 0.8502, 0.9616], ["Sc", 0.4641, 0.9389, 0.8775], ["Al", 0.1589, 0.5066, 0.947], ["O", 0.4351, 0.6986, 0.8665], ["Sc", 0.715, 0.8898, 0.8207], ["Al", 0.1661, 0.006, 0.6643], ["O", 0.2849, 0.1621, 0.9581], ["O", 0.1683, 0.1433, 0.6887], ["N", 0.1951, 0.3448, 0.646], ["Sc", 0.3465, 0.8183, 0.9385], ["Sc", 0.8294, 0.1915, 0.7794], ["O", 0.6665, 0.9649, 0.8564], ["Sc", 0.7316, 0.3541, 0.884], ["O", 0.4303, 0.1662, 0.8075], ["O", 0.0714, 0.8068, 0.8585], ["N", 0.3581, 0.3763, 0.907], ["Al", 0.5477, 0.4801, 0.9224], ["O", 0.2497, 0.2626, 0.7965], ["Sc", 0.7274, 0.5938, 0.8282], ["O", 0.3067, 0.6497, 0.9634], ["O", 0.499, 0.9763, 0.9621], ["O", 0.0037, 0.5049, 0.959], ["Sc", 0.8913, 0.6965, 0.7179], ["O", 0.0301, 0.0172, 0.6432], ["Sc", 0.0177, 0.1776, 0.6653], ["Sc", 0.4829, 0.0809, 0.7284], ["Al", 0.6517, 0.9851, 0.946], ["O", 0.7511, 0.7506, 0.7949], ["O", 0.972, 0.7777, 0.9159], ["Al", 0.2019, 0.8146, 0.7729], ["O", 0.3469, 0.8866, 0.8414], ["O", 0.5182, 0.5021, 0.646], ["N", 0.6768, 0.1201, 0.8073], ["O", 0.9252, 0.5218, 0.8938], ["O", 0.0413, 0.0041, 0.8359], ["O", 0.5712, 0.8879, 0.6869], ["O", 0.4719, 0.4535, 0.959], ["Sc", 0.014, 0.0091, 0.7175], ["Sc", 0.3471, 0.3342, 0.6713], ["O", 0.5529, 0.9015, 0.914], ["Sc", 0.955, 0.9131, 0.7834], ["O", 0.529, 0.8019, 0.8021], ["O", 0.5293, 0.3439, 0.6921], ["O", 0.6329, 0.6561, 0.9134], ["O", 0.0282, 0.3715, 0.6919], ["Al", 0.5336, 0.1179, 0.7877], ["Al", 0.8894, 0.5449, 0.7707], ["O", 0.6806, 0.1772, 0.6941], ["O", 0.7567, 0.5443, 0.7485], ["O", 0.8923, 0.5352, 0.6943], ["Al", 0.7032, 0.136, 0.8464], ["Sc", 0.0889, 0.193, 0.823], ["N", 0.146, 0.3091, 0.8619], ["Sc", 0.2743, 0.1253, 0.7725], ["O", 0.8528, 0.2852, 0.8602], ["Sc", 0.8475, 0.3369, 0.6685], ["O", 0.8565, 0.6619, 0.6435], ["Sc", 0.0572, 0.5191, 0.7209], ["O", 0.6507, 0.4057, 0.8527], ["Al", 0.0291, 0.3769, 0.8496], ["Al", 0.3725, 0.5358, 0.7348], ["O", 0.3771, 0.009, 0.6915], ["Sc", 0.1349, 0.4922, 0.7855], ["Sc", 0.3789, 0.8556, 0.669], ["O", 0.6145, 0.2389, 0.7584], ["O", 0.8684, 0.8339, 0.7429], ["Sc", 0.218, 0.9709, 0.8368], ["O", 0.1738, 0.3582, 0.9591], ["O", 0.8793, 0.0589, 0.6993], ["O", 0.864, 0.5734, 0.8057], ["O", 0.0862, 0.0705, 0.7561], ["N", 0.6913, 0.3436, 0.6453], ["O", 0.1878, 0.6711, 0.6905], ["O", 0.2085, 0.511, 0.745], ["Sc", 0.8106, 0.8083, 0.938], ["O", 0.3085, 0.5276, 0.8056], ["O", 0.3344, 0.1593, 0.6458], ["Sc", 0.2872, 0.5098, 0.8824], ["O", 0.3605, 0.5078, 0.6959], ["O", 0.5838, 0.1455, 0.8712], ["O", 0.2021, 0.575, 0.9123], ["O", 0.1849, 0.864, 0.6446], ["O", 0.1971, 0.8461, 0.96], ["O", 0.3775, 0.1803, 0.7368], ["Sc", 0.8827, 0.5702, 0.9326], ["Sc", 0.5531, 0.6994, 0.6921], ["N", 0.4636, 0.4669, 0.7572], ["O", 0.3301, 0.1873, 0.8554], ["Sc", 0.642, 0.7994, 0.8855], ["O", 0.8298, 0.9203, 0.9029], ["N", 0.3907, 0.9511, 0.7639], ["O", 0.79, 0.1429, 0.9581], ["O", 0.6748, 0.4249, 0.9198], ["O", 0.3529, 0.686, 0.644], ["O", 0.8044, 0.6447, 0.9623], ["O", 0.1502, 0.5599, 0.8536], ["Sc", 0.5572, 0.3676, 0.737], ["Al", 0.7117, 0.0383, 0.7047], ["O", 0.7553, 0.7669, 0.8523], ["Sc", 0.9628, 0.8957, 0.8763], ["Sc", 0.5226, 0.8627, 0.7624], ["Sc", 0.6633, 0.6706, 0.7562], ["O", 0.8833, 0.0444, 0.7964], ["O", 0.8652, 0.1919, 0.6436], ["Sc", 0.1379, 0.9626, 0.935], ["Sc", 0.1992, 0.5137, 0.6657], ["Al", 0.4839, 0.2957, 0.8358], ["O", 0.9892, 0.9598, 0.9602], ["Al", 0.3902, 0.4369, 0.7938], ["O", 0.6807, 0.0347, 0.7431], ["O", 0.041, 0.8598, 0.6923], ["O", 0.1361, 0.0616, 0.8981]]}, "structure_after_r2scan": {"lattice_angstrom": [[9.567, 5.524, 0.0], [-9.567, 5.524, 0.0], [0.0, 0.0, 46.478]], "sites_fractional": [["Ga", 0.0051, 0.5029, 0.6032], ["Ga", 0.1742, 0.8409, 0.6037], ["Ga", 0.0096, 0.0027, 0.6048], ["Ga", 0.173, 0.3367, 0.6058], ["Ga", 0.3391, 0.67, 0.6046], ["Ga", 0.3361, 0.1701, 0.6045], ["Ga", 0.5016, 0.5004, 0.6057], ["Ga", 0.6719, 0.8367, 0.5966], ["Ga", 0.5051, 0.0064, 0.6027], ["Ga", 0.6743, 0.3384, 0.605], ["Ga", 0.8411, 0.6686, 0.604], ["Ga", 0.8389, 0.1741, 0.6042], ["N", 0.1735, 0.6729, 0.5904], ["N", 0.3374, 0.0053, 0.5894], ["N", 0.1715, 0.1704, 0.5898], ["N", 0.3396, 0.505, 0.5905], ["N", 0.5043, 0.837, 0.5897], ["N", 0.504, 0.3363, 0.5906], ["N", 0.671, 0.6678, 0.5908], ["N", 0.8406, 0.0047, 0.5909], ["N", 0.6726, 0.1704, 0.5896], ["N", 0.8392, 0.5033, 0.5892], ["N", 0.0049, 0.836, 0.59], ["N", 0.0069, 0.3374, 0.5898], ["Ga", 0.1672, 0.6675, 0.5483], ["Ga", 0.3332, 0.0011, 0.5478], ["Ga", 0.1681, 0.168, 0.5483], ["Ga", 0.3338, 0.5, 0.5486], ["Ga", 0.4983, 0.8335, 0.5472], ["Ga", 0.5003, 0.3332, 0.5487], ["Ga", 0.6668, 0.6641, 0.5476], ["Ga", 0.8368, 0.0032, 0.5476], ["Ga", 0.6678, 0.168, 0.548], ["Ga", 0.8339, 0.4997, 0.5479], ["Ga", 0.0008, 0.8337, 0.5481], ["Ga", 0.0017, 0.3344, 0.5482], ["N", 0.0, 0.5, 0.534], ["N", 0.1667, 0.8333, 0.534], ["N", 0.0, 0.0, 0.534], ["N", 0.1667, 0.3333, 0.534], ["N", 0.3333, 0.6667, 0.534], ["N", 0.3333, 0.1667, 0.534], ["N", 0.5, 0.5, 0.534], ["N", 0.6667, 0.8333, 0.534], ["N", 0.5, 0.0, 0.534], ["N", 0.6667, 0.3333, 0.534], ["N", 0.8333, 0.6667, 0.534], ["N", 0.8333, 0.1667, 0.534], ["Ga", 0.0, 0.5, 0.4919], ["Ga", 0.1667, 0.8333, 0.4919], ["Ga", 0.0, 0.0, 0.4919], ["Ga", 0.1667, 0.3333, 0.4919], ["Ga", 0.3333, 0.6667, 0.4919], ["Ga", 0.3333, 0.1667, 0.4919], ["Ga", 0.5, 0.5, 0.4919], ["Ga", 0.6667, 0.8333, 0.4919], ["Ga", 0.5, 0.0, 0.4919], ["Ga", 0.6667, 0.3333, 0.4919], ["Ga", 0.8333, 0.6667, 0.4919], ["Ga", 0.8333, 0.1667, 0.4919], ["N", 0.1667, 0.6667, 0.4781], ["N", 0.3333, 1.0, 0.4781], ["N", 0.1667, 0.1667, 0.4781], ["N", 0.3333, 0.5, 0.4781], ["N", 0.5, 0.8333, 0.4781], ["N", 0.5, 0.3333, 0.4781], ["N", 0.6667, 0.6667, 0.4781], ["N", 0.8333, 1.0, 0.4781], ["N", 0.6667, 0.1667, 0.4781], ["N", 0.8333, 0.5, 0.4781], ["N", 0.0, 0.8333, 0.4781], ["N", 1.0, 0.3333, 0.4781], ["Ga", 0.1667, 0.6667, 0.436], ["Ga", 0.3333, 1.0, 0.436], ["Ga", 0.1667, 0.1667, 0.436], ["Ga", 0.3333, 0.5, 0.436], ["Ga", 0.5, 0.8333, 0.436], ["Ga", 0.5, 0.3333, 0.436], ["Ga", 0.6667, 0.6667, 0.436], ["Ga", 0.8333, 1.0, 0.436], ["Ga", 0.6667, 0.1667, 0.436], ["Ga", 0.8333, 0.5, 0.436], ["Ga", 0.0, 0.8333, 0.436], ["Ga", 1.0, 0.3333, 0.436], ["N", 0.0, 0.5, 0.4223], ["N", 0.1667, 0.8333, 0.4223], ["N", 0.0, 0.0, 0.4223], ["N", 0.1667, 0.3333, 0.4223], ["N", 0.3333, 0.6667, 0.4223], ["N", 0.3333, 0.1667, 0.4223], ["N", 0.5, 0.5, 0.4223], ["N", 0.6667, 0.8333, 0.4223], ["N", 0.5, 0.0, 0.4223], ["N", 0.6667, 0.3333, 0.4223], ["N", 0.8333, 0.6667, 0.4223], ["N", 0.8333, 0.1667, 0.4223], ["Ga", 0.0, 0.5, 0.3802], ["Ga", 0.1667, 0.8333, 0.3802], ["Ga", 0.0, 0.0, 0.3802], ["Ga", 0.1667, 0.3333, 0.3802], ["Ga", 0.3333, 0.6667, 0.3802], ["Ga", 0.3333, 0.1667, 0.3802], ["Ga", 0.5, 0.5, 0.3802], ["Ga", 0.6667, 0.8333, 0.3802], ["Ga", 0.5, 0.0, 0.3802], ["Ga", 0.6667, 0.3333, 0.3802], ["Ga", 0.8333, 0.6667, 0.3802], ["Ga", 0.8333, 0.1667, 0.3802], ["N", 0.1667, 0.6667, 0.3664], ["N", 0.3333, 1.0, 0.3664], ["N", 0.1667, 0.1667, 0.3664], ["N", 0.3333, 0.5, 0.3664], ["N", 0.5, 0.8333, 0.3664], ["N", 0.5, 0.3333, 0.3664], ["N", 0.6667, 0.6667, 0.3664], ["N", 0.8333, 1.0, 0.3664], ["N", 0.6667, 0.1667, 0.3664], ["N", 0.8333, 0.5, 0.3664], ["N", 0.0, 0.8333, 0.3664], ["N", 1.0, 0.3333, 0.3664], ["H", 0.3333, 1.0, 0.3444], ["H", 0.1667, 0.1667, 0.3444], ["H", 0.3333, 0.5, 0.3444], ["H", 0.5, 0.8333, 0.3444], ["H", 0.6667, 0.6667, 0.3444], ["H", 0.6667, 0.1667, 0.3444], ["H", 0.8333, 0.5, 0.3444], ["H", 0.0, 0.8333, 0.3444], ["H", 1.0, 0.3333, 0.3444], ["Ga", 0.9952, 0.4987, 0.9995], ["Ga", 0.1639, 0.8296, 0.9991], ["Ga", 0.9938, 0.9933, 0.9983], ["Ga", 0.1599, 0.3311, 0.0001], ["Ga", 0.3294, 0.6631, 0.0024], ["Ga", 0.3219, 0.1601, 0.9972], ["Ga", 0.4961, 0.4967, 0.9978], ["Ga", 0.6628, 0.8325, 0.0007], ["Ga", 0.4927, 0.9954, 0.001], ["Ga", 0.6611, 0.3286, 0.0066], ["Ga", 0.8274, 0.665, 0.0006], ["Ga", 0.8263, 0.1606, 0.9963], ["N", 0.1605, 0.6632, 0.0146], ["N", 0.3283, 0.0004, 0.0134], ["N", 0.1594, 0.1638, 0.0129], ["N", 0.3305, 0.4946, 0.0139], ["N", 0.4957, 0.8303, 0.015], ["N", 0.4923, 0.3275, 0.0126], ["N", 0.6585, 0.6622, 0.0136], ["N", 0.8318, 0.9996, 0.0135], ["N", 0.6623, 0.1626, 0.014], ["N", 0.8289, 0.4969, 0.0139], ["N", 0.9972, 0.8287, 0.0138], ["N", 0.9919, 0.3292, 0.0124], ["Ga", 0.1658, 0.6669, 0.056], ["Ga", 0.3323, 0.0004, 0.0553], ["Ga", 0.1652, 0.1659, 0.0551], ["Ga", 0.3332, 0.4991, 0.0557], ["Ga", 0.4999, 0.8328, 0.0563], ["Ga", 0.4967, 0.3324, 0.0558], ["Ga", 0.665, 0.6661, 0.0555], ["Ga", 0.8341, 0.0006, 0.0552], ["Ga", 0.6669, 0.1645, 0.0562], ["Ga", 0.8348, 0.5014, 0.0564], ["Ga", 0.0004, 0.8335, 0.0554], ["Ga", 0.9985, 0.3322, 0.0549], ["N", 0.0, 0.5, 0.0697], ["N", 0.1667, 0.8333, 0.0697], ["N", 0.0, 0.0, 0.0697], ["N", 0.1667, 0.3333, 0.0697], ["N", 0.3333, 0.6667, 0.0697], ["N", 0.3333, 0.1667, 0.0697], ["N", 0.5, 0.5, 0.0697], ["N", 0.6667, 0.8333, 0.0697], ["N", 0.5, 0.0, 0.0697], ["N", 0.6667, 0.3333, 0.0697], ["N", 0.8333, 0.6667, 0.0697], ["N", 0.8333, 0.1667, 0.0697], ["Ga", 0.0, 0.5, 0.1118], ["Ga", 0.1667, 0.8333, 0.1118], ["Ga", 0.0, 0.0, 0.1118], ["Ga", 0.1667, 0.3333, 0.1118], ["Ga", 0.3333, 0.6667, 0.1118], ["Ga", 0.3333, 0.1667, 0.1118], ["Ga", 0.5, 0.5, 0.1118], ["Ga", 0.6667, 0.8333, 0.1118], ["Ga", 0.5, 0.0, 0.1118], ["Ga", 0.6667, 0.3333, 0.1118], ["Ga", 0.8333, 0.6667, 0.1118], ["Ga", 0.8333, 0.1667, 0.1118], ["N", 0.1667, 0.6667, 0.1255], ["N", 0.3333, 1.0, 0.1255], ["N", 0.1667, 0.1667, 0.1255], ["N", 0.3333, 0.5, 0.1255], ["N", 0.5, 0.8333, 0.1255], ["N", 0.5, 0.3333, 0.1255], ["N", 0.6667, 0.6667, 0.1255], ["N", 0.8333, 1.0, 0.1255], ["N", 0.6667, 0.1667, 0.1255], ["N", 0.8333, 0.5, 0.1255], ["N", 0.0, 0.8333, 0.1255], ["N", 1.0, 0.3333, 0.1255], ["Ga", 0.1667, 0.6667, 0.1676], ["Ga", 0.3333, 1.0, 0.1676], ["Ga", 0.1667, 0.1667, 0.1676], ["Ga", 0.3333, 0.5, 0.1676], ["Ga", 0.5, 0.8333, 0.1676], ["Ga", 0.5, 0.3333, 0.1676], ["Ga", 0.6667, 0.6667, 0.1676], ["Ga", 0.8333, 1.0, 0.1676], ["Ga", 0.6667, 0.1667, 0.1676], ["Ga", 0.8333, 0.5, 0.1676], ["Ga", 0.0, 0.8333, 0.1676], ["Ga", 1.0, 0.3333, 0.1676], ["N", 0.0, 0.5, 0.1814], ["N", 0.1667, 0.8333, 0.1814], ["N", 0.0, 0.0, 0.1814], ["N", 0.1667, 0.3333, 0.1814], ["N", 0.3333, 0.6667, 0.1814], ["N", 0.3333, 0.1667, 0.1814], ["N", 0.5, 0.5, 0.1814], ["N", 0.6667, 0.8333, 0.1814], ["N", 0.5, 0.0, 0.1814], ["N", 0.6667, 0.3333, 0.1814], ["N", 0.8333, 0.6667, 0.1814], ["N", 0.8333, 0.1667, 0.1814], ["Ga", 0.0, 0.5, 0.2235], ["Ga", 0.1667, 0.8333, 0.2235], ["Ga", 0.0, 0.0, 0.2235], ["Ga", 0.1667, 0.3333, 0.2235], ["Ga", 0.3333, 0.6667, 0.2235], ["Ga", 0.3333, 0.1667, 0.2235], ["Ga", 0.5, 0.5, 0.2235], ["Ga", 0.6667, 0.8333, 0.2235], ["Ga", 0.5, 0.0, 0.2235], ["Ga", 0.6667, 0.3333, 0.2235], ["Ga", 0.8333, 0.6667, 0.2235], ["Ga", 0.8333, 0.1667, 0.2235], ["N", 0.1667, 0.6667, 0.2373], ["N", 0.3333, 1.0, 0.2373], ["N", 0.1667, 0.1667, 0.2373], ["N", 0.3333, 0.5, 0.2373], ["N", 0.5, 0.8333, 0.2373], ["N", 0.5, 0.3333, 0.2373], ["N", 0.6667, 0.6667, 0.2373], ["N", 0.8333, 1.0, 0.2373], ["N", 0.6667, 0.1667, 0.2373], ["N", 0.8333, 0.5, 0.2373], ["N", 0.0, 0.8333, 0.2373], ["N", 1.0, 0.3333, 0.2373], ["H", 0.3333, 1.0, 0.2592], ["H", 0.1667, 0.1667, 0.2592], ["H", 0.3333, 0.5, 0.2592], ["H", 0.5, 0.8333, 0.2592], ["H", 0.6667, 0.6667, 0.2592], ["H", 0.6667, 0.1667, 0.2592], ["H", 0.8333, 0.5, 0.2592], ["H", 0.0, 0.8333, 0.2592], ["H", 1.0, 0.3333, 0.2592], ["O", 0.9256, 0.4124, 0.7614], ["Sc", 0.3375, 0.7099, 0.8268], ["Sc", 0.5186, 0.1749, 0.6648], ["O", 0.0189, 0.5129, 0.6432], ["Sc", 0.0226, 0.6827, 0.6647], ["Al", 0.2296, 0.2262, 0.8816], ["O", 0.6902, 0.6488, 0.6991], ["N", 0.5112, 0.7122, 0.7361], ["O", 0.505, 0.4521, 0.818], ["Al", 0.2981, 0.3183, 0.9442], ["Sc", 0.1042, 0.6843, 0.8816], ["O", 0.1886, 0.6858, 0.7955], ["O", 0.2748, 0.8648, 0.9025], ["O", 0.4908, 0.005, 0.6415], ["O", 0.9948, 0.3213, 0.8118], ["O", 0.1383, 0.9204, 0.7914], ["O", 0.0309, 0.6866, 0.7504], ["Sc", 0.678, 0.5084, 0.6664], ["O", 0.6709, 0.8487, 0.9615], ["Sc", 0.4549, 0.9394, 0.8774], ["Al", 0.1543, 0.5054, 0.947], ["O", 0.4252, 0.6979, 0.8665], ["Sc", 0.7033, 0.885, 0.8208], ["Al", 0.1773, 0.0052, 0.6672], ["O", 0.2811, 0.1596, 0.9579], ["O", 0.162, 0.1417, 0.6892], ["N", 0.1869, 0.3414, 0.646], ["Sc", 0.3402, 0.8138, 0.938], ["Sc", 0.8185, 0.1873, 0.7794], ["O", 0.6543, 0.9642, 0.856], ["Sc", 0.7228, 0.353, 0.8834], ["O", 0.4168, 0.1637, 0.8064], ["O", 0.0611, 0.8054, 0.8581], ["N", 0.3511, 0.3744, 0.9066], ["Al", 0.5407, 0.479, 0.922], ["O", 0.2344, 0.2609, 0.7967], ["Sc", 0.7155, 0.5908, 0.8279], ["O", 0.3022, 0.6471, 0.9636], ["O", 0.4931, 0.9722, 0.9622], ["O", 0.9993, 0.5034, 0.9591], ["Sc", 0.8795, 0.6924, 0.7179], ["O", 0.0336, 0.014, 0.6438], ["Sc", 0.0106, 0.168, 0.6648], ["Sc", 0.4534, 0.0718, 0.7269], ["Al", 0.6455, 0.9824, 0.9458], ["O", 0.7389, 0.747, 0.7949], ["O", 0.9645, 0.7752, 0.9155], ["Al", 0.1878, 0.8098, 0.7728], ["O", 0.3337, 0.8836, 0.8421], ["O", 0.5117, 0.4995, 0.6456], ["N", 0.6643, 0.124, 0.8066], ["O", 0.9183, 0.52, 0.8936], ["O", 0.0303, 0.0008, 0.8357], ["O", 0.5502, 0.888, 0.6902], ["O", 0.4658, 0.4506, 0.9589], ["Sc", 0.0022, 0.0049, 0.7173], ["Sc", 0.34, 0.3316, 0.6713], ["O", 0.545, 0.8996, 0.914], ["Sc", 0.9424, 0.9115, 0.7833], ["O", 0.5178, 0.8037, 0.8021], ["O", 0.521, 0.3399, 0.6915], ["O", 0.6251, 0.6548, 0.9134], ["O", 0.0196, 0.3699, 0.6922], ["Al", 0.5198, 0.1153, 0.7864], ["Al", 0.8769, 0.5398, 0.7704], ["O", 0.6675, 0.1725, 0.6939], ["O", 0.7439, 0.538, 0.7482], ["O", 0.8823, 0.5327, 0.6939], ["Al", 0.6916, 0.1353, 0.8457], ["Sc", 0.0747, 0.19, 0.8235], ["N", 0.1347, 0.3066, 0.8624], ["Sc", 0.2589, 0.1263, 0.7721], ["O", 0.8416, 0.2826, 0.86], ["Sc", 0.8409, 0.3331, 0.6687], ["O", 0.8488, 0.659, 0.6432], ["Sc", 0.0474, 0.5167, 0.7212], ["O", 0.6393, 0.4044, 0.8524], ["Al", 0.0182, 0.375, 0.8501], ["Al", 0.3602, 0.53, 0.7352], ["O", 0.3418, 0.0068, 0.6885], ["Sc", 0.1232, 0.4891, 0.7858], ["Sc", 0.364, 0.8506, 0.6687], ["O", 0.5937, 0.228, 0.7559], ["O", 0.8575, 0.8294, 0.7429], ["Sc", 0.2075, 0.9698, 0.836], ["O", 0.1693, 0.3567, 0.959], ["O", 0.866, 0.0526, 0.6984], ["O", 0.8499, 0.5683, 0.8052], ["O", 0.0698, 0.0693, 0.7561], ["N", 0.686, 0.3422, 0.645], ["O", 0.1796, 0.6691, 0.6907], ["O", 0.197, 0.5069, 0.7451], ["Sc", 0.8055, 0.8068, 0.9375], ["O", 0.2985, 0.5275, 0.8054], ["O", 0.3334, 0.1629, 0.6453], ["Sc", 0.2779, 0.5089, 0.8822], ["O", 0.3513, 0.5048, 0.696], ["O", 0.5733, 0.1453, 0.8708], ["O", 0.1982, 0.5787, 0.9127], ["O", 0.1807, 0.8574, 0.6444], ["O", 0.1914, 0.8419, 0.96], ["O", 0.357, 0.1752, 0.7357], ["Sc", 0.8759, 0.5674, 0.9322], ["Sc", 0.5409, 0.6994, 0.6932], ["N", 0.4499, 0.4591, 0.7573], ["O", 0.3191, 0.1849, 0.8548], ["Sc", 0.6322, 0.7978, 0.8854], ["O", 0.8208, 0.9192, 0.9028], ["N", 0.3766, 0.9448, 0.7628], ["O", 0.7843, 0.1395, 0.9584], ["O", 0.6683, 0.4244, 0.9197], ["O", 0.3467, 0.684, 0.6444], ["O", 0.7987, 0.6424, 0.9622], ["O", 0.1408, 0.5574, 0.854], ["Sc", 0.5443, 0.3629, 0.7362], ["Al", 0.7018, 0.038, 0.706], ["O", 0.7445, 0.7655, 0.8523], ["Sc", 0.9538, 0.8951, 0.8757], ["Sc", 0.5161, 0.8632, 0.7621], ["Sc", 0.6518, 0.6642, 0.7565], ["O", 0.8707, 0.0414, 0.7975], ["O", 0.86, 0.1892, 0.6435], ["Sc", 0.1346, 0.958, 0.9339], ["Sc", 0.1903, 0.51, 0.6663], ["Al", 0.4733, 0.2929, 0.8353], ["O", 0.9856, 0.9563, 0.9598], ["Al", 0.3772, 0.4337, 0.7939], ["O", 0.6822, 0.0344, 0.7445], ["O", 0.0329, 0.8547, 0.6929], ["O", 0.1277, 0.0595, 0.8979]]}, "definitions": "The barrier for holes is the channel's valence edge less the insulator's, and that for electrons is the insulator's conduction edge less the channel's. By our own rule, the glass's valence edge passes over one filled level for every 20 anions, which in oxides usually puts it 0.2 to 0.7 eV under the highest, and with nitrogen can put it further. Its conduction edge passes over up to as many empty levels that are spread over fewer than ten atoms.", "run_times": ["r²SCAN and HSE06 on the channel's crystal (4 atoms): 11 s on 16 vCPUs (Intel Xeon).", "melt, quench and vibrations of the glass with PET-MAD, 6 runs (114 atoms): 1,691 to 1,789 s each on 4 vCPUs (AMD EPYC).", "r²SCAN relaxation of the glass in the DFT code, 6 runs (114 atoms): 129 to 417 s each on 16 vCPUs (AMD EPYC, Intel Xeon).", "levels of the glass in the DFT code, once with HSE06 and twice with dielectric-dependent PBE0, 6 runs (114 atoms): 328 to 854 s each on 16 vCPUs (Intel Xeon).", "melt and quench of the insulator on the channel with PET-MAD, 10 runs (298 atoms): 1,222 to 1,636 s each on 16 vCPUs (AMD EPYC).", "r²SCAN relaxation of the stack in the DFT code, 10 runs (388 atoms): 391 to 785 s each on 16 vCPUs (AMD EPYC, Intel Xeon)."]}